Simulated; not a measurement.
{"formula": "SrLaMg2", "space_group": "P4/mmm", "property": "Bader charges", "method": {"name": "r²SCAN, with Bader's analysis of the density", "program": "our DFT code", "known_error": "In our tests on over 100 crystals, our DFT code's and VASP's mean charges of an element differed by 0.01 e in the median, and by about 0.3 e at most, in perchlorates, where our DFT code's match a calculation with all the electrons."}, "notes": ["A Bader charge is not an oxidation state: in a salt it's usually smaller, and in an alloy it also counts how the atoms share the space.", "Our own script averages the atoms' charges, and gives any maximum of the density on a bond between two like atoms of a non-metal or metalloid to those atoms.", "Electrons between the atoms, as in an electride, count as an atom's unless the density has a maximum there."], "caution": "The crystal's structure or ground state is in some doubt; see the notes after the results.", "structure": {"cell": {"a": 4.111, "c": 8.118}, "sites": [["Sr", "1a", 0, 0, 0], ["La", "1b", 0, 0, 0.5], ["Mg", "2h", 0.5, 0.5, 0.2714]], "relaxed_in": "r²SCAN", "starting_structure": "a calculated one from the Alexandria database"}, "values": {"mean_charges_e": {"Sr": 1.14, "La": 0.63, "Mg": -0.88}, "mean_basin_volumes_Å3": {"Sr": 25.3, "La": 34.5, "Mg": 38.7}}, "ground_state": {"method": "r²SCAN", "program": "our DFT code", "energy_above_hull_meV_per_atom": 35, "magnetic_order": "antiferromagnetic", "kind_of_order_is_decided_in_this_method": false}, "notes_on_the_results": {"notes": ["The remaining notes are on the crystal's structure and ground state.", "Learned potentials relaxed some other structures of this formula and put them higher, and DFT didn't calculate them, so one may still be lower.", "The magnetic order is undecided, since the lowest states are too close to rank with confidence. DFT often gives a metal weak moments that the real one lacks, so this one's may not be real."]}, "run_times": {"this_property": ["Our DFT code, r²SCAN single point with Bader charges, 2 runs (8 atoms, 768 k-points, spin-polarised): 25 to 26 s each on 16 vCPUs (AMD EPYC)."]}}